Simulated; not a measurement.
{"material": "amorphous Hf₇₉Ta₂₁ oxide", "nominal_atomic_percent": {"Hf": 25.44, "O": 67.79, "Ta": 6.76}, "how_its_cells_were_made": "The learned potential PET-MAD-S 1.6 cooled 6 melts of about 99 atoms (starting temperature 4300 to 4500 K) at 94 to 290 K/ps, with its pressure corrected to DFT's, to 45% of their starting temperature, and then to 300 K in a few ps. VASP, in r²SCAN+rVV10 without spin, then relaxed each glass's atoms and volume at 0 K. Springs kept the hot anions from pairing. So fast a quench leaves more disorder than a real glass has, and the composition may really crystallise or unmix.", "cell": "Number 4 of 6. One cell's values scatter about the glass's.", "atoms_in_the_cell": {"Hf": 25, "O": 65, "Ta": 6}, "structure": {"method": "A learned potential's quench, last relaxed in r²SCAN+rVV10 by our DFT code.", "cubic_cell_side_angstrom": 10.671, "positions_angstrom": {"Hf": [[6.01, 5.51, 6.15], [4.76, 3.41, 2.07], [6.12, 0.13, 2.87], [4.92, 7.24, 2.81], [2.86, 9.96, 3.76], [4.37, 8.09, 9.98], [3.05, 5.71, 7.83], [8.72, 5.67, 8.42], [10.53, 4.78, 2.37], [7.11, 8.56, 7.9], [3.75, 0.49, 0.21], [3.15, 4.73, 4.44], [1.9, 2.22, 2.26], [3.86, 8.31, 6.39], [7.9, 6.16, 3.59], [0.63, 6.35, 5.76], [7.92, 7.47, 0.46], [9.77, 10.33, 1.21], [9.92, 2.71, 0.11], [2.43, 5.28, 0.44], [0.57, 3.54, 7.97], [9.61, 0.24, 7.77], [6.92, 0.46, 10.25], [0.46, 7.64, 2.94], [1.43, 8.66, 9.35]], "O": [[1.29, 1.85, 6.73], [3.43, 2.69, 3.86], [3.97, 1.37, 6.67], [1.95, 7.3, 7.01], [3.9, 8.23, 4.32], [8.56, 1.81, 7.36], [8.68, 9.25, 6.7], [1.99, 8.67, 2.56], [4.79, 5.11, 3.21], [9.04, 3.9, 1.58], [6.73, 6.71, 1.96], [3.38, 2.46, 0.84], [6.4, 7.87, 9.82], [7.5, 4.59, 4.94], [8.97, 7.38, 9.37], [5.2, 10.07, 9.88], [1.96, 4.64, 6.33], [6.51, 2.22, 9.4], [8.35, 7.81, 4.46], [8.58, 1.23, 0.49], [4.49, 7.18, 8.17], [1.78, 6.19, 4.05], [0.01, 9.15, 10.66], [2.79, 9.33, 10.65], [1.01, 6.23, 1.4], [7.37, 4.2, 7.48], [2.41, 6.86, 9.6], [0.74, 3.36, 3.65], [4.71, 0.19, 4.28], [6.63, 1.84, 5.77], [3.18, 9.33, 8.2], [5.24, 9.14, 2.18], [7.42, 5.27, 9.99], [10.12, 3.48, 6.21], [4.04, 6.17, 5.93], [5.67, 9.1, 6.76], [6.15, 6.74, 4.53], [2.79, 4.35, 2.26], [0.17, 8.17, 4.95], [9.93, 5.7, 4.13], [8.05, 10.18, 8.89], [10.06, 9.46, 2.95], [0.91, 3.68, 0.87], [4.0, 6.76, 0.93], [9.81, 4.15, 9.33], [0.34, 1.27, 1.3], [5.14, 4.24, 0.26], [7.87, 9.46, 0.93], [9.06, 2.19, 4.42], [3.02, 0.44, 2.09], [10.59, 1.81, 9.02], [1.39, 0.9, 3.95], [10.17, 0.26, 5.7], [10.45, 5.66, 7.42], [0.77, 10.07, 8.04], [5.89, 2.24, 3.3], [2.09, 4.38, 9.12], [2.86, 1.13, 9.18], [2.62, 9.92, 5.82], [4.82, 3.87, 5.56], [7.37, 6.71, 7.18], [5.65, 1.06, 1.09], [7.79, 10.42, 3.89], [9.3, 6.79, 1.95], [4.86, 4.66, 8.11]], "Ta": [[6.13, 4.05, 9.35], [8.15, 2.97, 5.94], [0.21, 1.98, 5.02], [2.53, 0.4, 7.48], [4.89, 2.0, 5.14], [9.14, 9.43, 4.79]]}}, "density": {"method": "The volume that VASP's r²SCAN+rVV10 gave after the learned potential's quench.", "known_error": "It was 4% from the measured density (root mean square) in 45 oxide glasses and dense films.", "g_per_cm3": 9.0}, "thermal_conductivity": {"method": "Calculated by the harmonic theory of Allen and Feldman, in r²SCAN+rVV10 without spin, by our plane-wave PAW DFT code. That relaxed the cell's atoms again at its volume, to 0.003 eV/Å, and found its force constants by perturbation theory, at 500 eV and Γ. They were interpolated to 4×4×4 wavevectors, with the long-ranged forces of the Born charges. A mode's diffusivity sums its couplings to the others by the heat flux, and we gave that sum's delta function a Gaussian's standard deviation of 1.2 meV, which is four spacings of the lower half of the modes. The modes have Bose–Einstein statistics, and the structure is frozen at every temperature. Anharmonicity, the long free paths of sound waves, any electrons' heat and a film's interfaces are left out.", "known_error": "It usually reads low, and it failed its check on films. For about 55 bulk oxide glasses at room temperature, it gave a median 0.8 of the measured value, and 0.65 to 1.1 for eight in ten. About a quarter of those were measured as diffusivities, which we multiplied by our own heat capacities. For 19 oxide and nitride films the median was 0.8 too, but that range was 0.5 to 1.6, and it predicted the changes between one laboratory's films no better than assuming none. In–Zn and In–Ga–Zn oxides read 0.45 to 0.75, and no oxide of Hf or Zr could be checked. Other temperatures are nearly unchecked, and the cold values can be much lower still, as Si₃N₄'s was at 100 K.", "cautions": ["Some of these results are doubtful; see the notes after them."], "at_300_k_w_per_m_k": 0.804, "along_x_y_and_z_at_300_k_w_per_m_k": [0.768, 0.824, 0.819], "by_temperature_w_per_m_k": {"100 K": 0.402, "150 K": 0.547, "200 K": 0.659, "250 K": 0.743, "300 K": 0.804, "400 K": 0.881, "500 K": 0.925, "600 K": 0.951}, "notes_on_the_results": {"cautions": ["In this cell, some interpolated modes away from Γ are imaginary, and are left out."]}}, "dielectric_response": {"method": "Perturbation theory in r²SCAN+rVV10 by our DFT code, on a shifted 2×2×2 mesh, with the ions' part from the harmonic modes at Γ. One soft mode can dominate that part in a cell.", "known_error": "These weren't themselves checked against measurements. In 356 oxide cells both constants were a median 2% above those of a method in VASP, whose static constant erred by about 25% against measured oxides. That one was 1.6 to 1.8 times too high for five of nine films with much La or Zr, and only 0.4 to 0.6 of the four highest measured constants, those of Nb₂O₅, SrTa₂O₆, LaLuO₃ and a bismuth borate.", "electronic_dielectric_constant": 4.39, "static_dielectric_constant": 19.5, "mean_born_charges_e": {"Hf": 5.02, "O": -2.51, "Ta": 6.3}}, "notes_on_the_results": {"remarks": ["1 of the 6 melts showed Bragg peaks at first, and ended amorphous only when cooled again, faster."]}, "run_times": ["r²SCAN+rVV10 relaxation, perturbation theory with a field and Allen–Feldman sums in our DFT code (96 atoms): 733 s on 16 vCPUs (AMD EPYC)."]}